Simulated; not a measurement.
{"formula": "Y3Zn2", "space_group": "P4/mbm", "property": "electric field gradients and quadrupole couplings", "method": {"name": "r²SCAN", "program": "dft", "known_error": "In our tests on 74 crystals, 83 quadrupole couplings of various elements lay typically 10% from the measured ones, and within 25% four times in five, though small ones can be far off."}, "notes": ["The gradients are for atoms at rest. Vzz is the tensor's principal value of largest size. A coupling is the size of eQVzz/h, for the isotope's tabulated quadrupole moment Q (Stone, IAEA, INDC(NDS)-0833, 2021). A site's number counts its element's sites in the structure's order."], "caution": "Some of these results are doubtful; see the notes after them.", "values": {"sites": {"Y1": {"Vzz_1e21_V_per_m2": 7.77, "asymmetry": 0.0}, "Y2": {"Vzz_1e21_V_per_m2": -2.37, "asymmetry": 0.86}, "Zn": {"Vzz_1e21_V_per_m2": 4.57, "asymmetry": 0.32, "Vzz_axis": "along c", "isotope": "67Zn", "quadrupole_coupling_size_MHz": 13.5, "highest_NQR_line_MHz": 3.96}}}, "structure": {"cell": {"a": 8.166, "c": 3.794}, "sites": [["Y", "2a", 0, 0, 0], ["Y", "4h", 0.1655, 0.6655, 0.5], ["Zn", "4g", 0.3692, 0.8692, 0]], "relaxed_in": "r²SCAN", "starting_structure": "a calculated one from the Alexandria database"}, "ground_state": {"method": "r²SCAN", "program": "dft", "energy_above_hull_meV_per_atom": 49, "magnetic_order": "none"}, "notes_on_the_results": {"notes": ["At Y1 and Y2, a coarser mesh of k-points may change the gradient by up to a quarter, or by 0.04 × 10²¹ V/m² where it is small.", "Where the asymmetry is near 1, Vzz's sign and axis say little.", "The remaining notes are on the crystal's structure and ground state.", "Another structure of this formula, one from Alexandria in space group P4/mmm, lies 25 meV per atom below the crystal."]}, "run_times": {"this_property": ["r²SCAN single point with electric field gradients (10 atoms, 1,470 k-points): 18 s on 16 vCPUs (AMD EPYC).", "r²SCAN single point with electric field gradients (10 atoms, 704 k-points): 40 s on 4 vCPUs (Intel Xeon).", "Together these used 7.5 vCPU-minutes."]}}